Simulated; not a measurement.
{"formula": "LaAcFeN3", "space_group": "P2_1/m", "property": "effective masses", "method": {"name": "r²SCAN without spin–orbit coupling or phonons, as the bare bands' conductivity masses, averaged over each edge's carriers at 300 K", "program": "The DFT code and BoltzTraP2 26.3.1", "known_error": "We have no test on magnets, whose masses depend strongly on the functional."}, "notes": ["A carrier's mass is the harmonic mean over directions.", "The distance to the next band is the least at one k-point, among the states within 0.1 eV of the edge.", "The moments are held in their order, which a real crystal may have lost at 300 K. Another order, even of nearly the same energy, can halve or double a heavy mass.", "Coordinates of k are in the reciprocal axes of the conventional cell.", "The remaining notes are on the crystal's structure and ground state.", "r²SCAN can choose the wrong magnetic order, or give one to a crystal that really has none."], "caution": "Some of these results are doubtful; see the notes after them.", "values": {"electron_mass_mₑ": 1.1, "electron_masses_by_direction_mₑ": {"along b": 0.72, "at 11° from a": 1.4, "at 11° from the normal to the ab plane": 1.7}, "electron_density_of_states_mass_mₑ": 1.5, "effective_density_of_conduction_states_at_300_K_per_cm3": 4.6e+19, "conduction_bottom_at": "Γ", "distance_to_the_next_conduction_band_of_its_spin_eV": 0.0, "hole_mass_mₑ": 2.1, "hole_masses_by_direction_mₑ": {"along b": 1.4, "at 2° from a": 1.8, "at 2° from the normal to the ab plane": 6.7}, "hole_density_of_states_mass_mₑ": 2.3, "effective_density_of_valence_states_at_300_K_per_cm3": 8.8e+19, "valence_top_at": "zone-boundary point k = (0, 0, 0.5)", "distance_to_the_next_valence_band_of_its_spin_eV": 0.27}, "structure": {"cell": {"a": 7.594, "b": 3.615, "c": 7.915, "beta": 99}, "sites": [["La", "2e", 0.1819, 0.25, 0.1339], ["Fe", "2e", 0.5956, 0.25, 0.5784], ["Ac", "2e", 0.1884, 0.25, 0.675], ["N", "2e", 0.4983, 0.25, 0.3469], ["N", "2e", 0.8441, 0.25, 0.6153], ["N", "2e", 0.8634, 0.25, 0.0998]], "relaxed_in": "r²SCAN", "starting_structure": "a calculated one from the Alexandria database"}, "ground_state": {"method": "r²SCAN", "program": "dft", "energy_above_hull_meV_per_atom": 131, "magnetic_order": "antiferromagnetic"}, "notes_on_the_results": {"notes": ["HSE06 puts the valence top at zone-boundary point k = (0.5, 0.5, 0), so the holes' masses may differ from these.", "The gap of these bands, 0.72 eV, is well under HSE06's, 1.48, but HSE06 can overstate the gaps of such compounds, so either may be the nearer.", "The remaining notes are on the crystal's structure and ground state.", "Without a U, the gap in r²SCAN of a compound with moments on an open d shell can be several times too narrow."]}, "run_times": {"this_property": ["r²SCAN single point with band energies, 5 runs (12 atoms, 180 k-points, spin-polarised): from 94 s (bands at 77 k-points) to 4.0 min (bands at 320 k-points) on 16 vCPUs (Intel Xeon), summing to 12 min.", "BoltzTraP2, band interpolation and Boltzmann transport (12 atoms, 12 bands, 585 irreducible k-points): 13 s on 4 vCPUs (AMD EPYC).", "Together these used 3.3 vCPU-hours."]}}